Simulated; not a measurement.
{"material": "amorphous Ni₄₄Ta₃₁B₁₈P₇", "nominal_atomic_percent": {"B": 18.0, "Ni": 44.0, "P": 7.0, "Ta": 31.0}, "how_its_cells_were_made": "The learned potential PET-MAD-S 1.6 cooled 6 melts of about 100 atoms (starting temperature 4200 to 4500 K) at 110 to 120 K/ps, with its pressure corrected to DFT's, to 45% of their starting temperature, and then to 300 K in a few ps. VASP, in r²SCAN at one k-point, without spin, then relaxed each glass's atoms and volume at 0 K. So fast a quench leaves more disorder than a real glass has, and the composition may really crystallise or unmix.", "cell": "Number 6 of 6. One cell's values scatter about the glass's.", "atoms_in_the_cell": {"B": 18, "Ni": 44, "P": 7, "Ta": 31}, "structure": {"method": "A learned potential's quench, relaxed in r²SCAN by VASP.", "cubic_cell_side_angstrom": 10.691, "positions_angstrom": {"B": [[5.86, 9.36, 9.74], [9.53, 10.51, 5.44], [1.69, 2.1, 5.02], [0.89, 2.72, 8.83], [0.46, 10.01, 9.92], [4.43, 8.79, 7.22], [3.27, 6.26, 5.06], [9.81, 10.23, 7.2], [4.44, 10.27, 10.08], [3.92, 3.46, 2.99], [3.52, 9.02, 2.48], [8.89, 0.66, 8.45], [3.54, 1.88, 2.33], [9.46, 4.59, 0.02], [6.81, 0.08, 2.99], [2.14, 1.57, 8.57], [7.11, 6.48, 8.12], [5.85, 8.82, 6.01]], "Ni": [[5.55, 5.41, 9.1], [7.44, 4.16, 3.95], [9.13, 1.51, 6.62], [4.5, 0.02, 3.06], [4.5, 7.5, 1.54], [7.03, 1.09, 1.06], [10.41, 10.03, 3.73], [4.14, 1.5, 9.23], [9.23, 3.78, 5.78], [5.28, 10.44, 8.07], [0.58, 9.81, 1.23], [2.97, 5.79, 8.49], [8.22, 0.66, 4.23], [2.82, 1.58, 6.77], [1.94, 8.59, 4.36], [6.32, 8.36, 8.09], [3.6, 2.0, 4.46], [0.79, 5.74, 1.65], [2.99, 9.6, 0.62], [10.4, 1.72, 4.49], [8.89, 6.26, 4.6], [4.49, 0.97, 0.84], [0.62, 2.55, 6.78], [10.6, 1.17, 2.19], [9.4, 8.81, 0.12], [0.24, 0.79, 8.53], [10.27, 6.04, 9.55], [8.54, 2.35, 2.54], [3.73, 10.11, 5.84], [5.91, 0.02, 4.89], [8.03, 5.26, 9.39], [0.74, 4.7, 7.84], [2.02, 7.81, 2.0], [7.6, 7.46, 6.38], [9.23, 5.79, 7.19], [7.19, 2.33, 5.45], [7.11, 1.76, 8.37], [2.94, 6.12, 0.31], [2.87, 3.39, 8.6], [8.59, 10.23, 2.1], [8.98, 6.33, 0.86], [7.62, 10.1, 9.5], [0.55, 9.1, 8.02], [10.28, 3.02, 0.79]], "P": [[5.98, 2.21, 10.22], [8.01, 8.19, 1.71], [5.17, 5.66, 0.56], [4.61, 4.15, 7.51], [0.42, 3.74, 4.82], [6.72, 6.2, 4.89], [0.42, 6.85, 7.68]], "Ta": [[5.82, 9.5, 1.29], [9.39, 0.81, 0.04], [2.57, 4.27, 6.01], [4.98, 4.48, 4.79], [4.1, 7.86, 9.47], [4.99, 6.57, 6.78], [10.28, 7.81, 2.68], [1.88, 1.41, 0.21], [9.55, 4.63, 2.76], [9.4, 3.17, 8.68], [5.93, 2.25, 3.13], [2.44, 7.76, 6.73], [7.54, 8.73, 4.14], [1.2, 7.81, 10.25], [2.03, 0.17, 3.1], [3.19, 5.6, 2.81], [7.1, 4.34, 7.05], [10.05, 8.28, 5.75], [6.88, 7.36, 10.38], [4.59, 7.94, 4.22], [1.36, 4.41, 10.34], [2.69, 10.11, 8.52], [7.28, 3.97, 0.77], [7.56, 10.22, 6.78], [4.04, 3.51, 0.64], [8.95, 8.1, 8.48], [5.18, 1.88, 6.56], [1.17, 10.6, 5.94], [0.92, 6.11, 4.46], [6.68, 6.31, 2.51], [1.61, 3.14, 2.7]]}}, "density": {"method": "The volume that VASP's r²SCAN gave after the learned potential's quench.", "known_error": "Against 31 measured amorphous metals it was 3% high on average, and its root-mean-square error in a change was 9%.", "g_per_cm3": 11.7}, "resistivity": {"method": "Calculated by the Kubo–Greenwood formula, in r²SCAN without spin, by our plane-wave PAW DFT code, at 500 eV on a shifted 3×3×3 mesh. The formula's delta function is broadened to a half-width of 0.1 eV at 1/e of its height. The conductivity is averaged over the axes. The structure is VASP's relaxed one, with no thermal motion, so the temperature enters only by the Fermi function. Spin–orbit coupling, localisation beyond the cell, and a real sample's impurities, voids and surfaces are left out.", "known_error": "It narrowly missed our bar on 93 measured amorphous metals with under 40% of Mn, Fe and Co. It was about 10% low on average, and the root-mean-square error of the logarithm was 26% (32% among films), against 53% for one constant. By a split made afterwards, the 71 that are based on transition metals give 21% against 28%, with 83% of clearly different pairs in the right order, where our bar is 85%. All ten that measure over 300 µΩ cm came out at 0.4 to 0.7 of that. Only one of the 93 held nitrogen, and none was a boride or phosphide of an early transition metal.", "cautions": ["Some of these results are doubtful; see the notes after them."], "at_300_k_microohm_cm": 190.0, "at_other_broadenings_microohm_cm": {"0.05 eV": 204.0, "0.2 eV": 181.0, "0.4 eV": 176.0}, "notes_on_the_results": {"cautions": ["In this cell, the program found no broadening at which the conductivity is level at 300 K.", "Among the checked alloys that were calculated at 100 to 200 µΩ cm, one constant did as well as this method (22%), so a small difference from another such alloy may not be real."]}}, "density_of_states": {"method": "Our sums over the same levels, in r²SCAN without spin, by our plane-wave PAW DFT code, each broadened by exp(−x²/s²) with s = 0.15 eV, and counting both spins.", "known_error": "It wasn't checked against measurements. A measured Sommerfeld coefficient is larger than the bare one, by the electrons' coupling to vibrations and spins.", "at_the_fermi_level_per_ev_and_atom": 0.59}, "run_times": ["r²SCAN ground state and Kubo–Greenwood sums in our DFT code (100 atoms): 213 s on 16 vCPUs (AMD EPYC)."]}